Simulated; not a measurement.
{"fragment": "CH3NC", "formula": "C2H3N", "face": "MnP-type RhSi(011)", "about": "Part of a network of reactions for the thermal atomic layer deposition of RhSi on itself. The slab was cut from the crystal at rev-vdW-DF2's lattice (a = 5.570, b = 3.107, c = 6.393 Å), and is 7.0 Å thick, with its lowest 50% of atoms held and Si outermost. In rev-vdW-DF2 it had the lowest surface energy of 38 endings of 9 low-index faces that aren't polar, each in its smallest cell, at chemical potentials midway between those of the film's equilibria with its two neighbouring solids. In rev-vdW-DF2's tests of this slab with Cl, CO and an adatom, a finer k-mesh than the energies' moved an energy of adsorption by up to 0.02 eV (1.2%), and more held layers by 0.05 eV (3.8%), where the percentages are of those energies' mean size. The film is taken to be this form of the crystal, though it may grow in another, or be amorphous.", "method": "Plane-wave PAW DFT. rev-vdW-DF2 made the structures and vibrations, from starts that learned potentials proposed, and r²SCAN+rVV10, optB88-vdW and RPBE are single points on those structures. optB88-vdW is close kin to rev-vdW-DF2, so their agreement shows little, and RPBE has no dispersion, so it binds large fragments too weakly. A star marks what is adsorbed. Each fragment is alone in its cell on a clean face, where a film that grows is crowded and rough. Energies are electronic, with no zero-point energy unless they say so. The slab is Rh48Si48, with its lowest 48 atoms held, in a cell of 1.58 nm² by 25 Å, with a dipole correction. Its k-mesh is 2×2 shifted for structures and 2×2 shifted for energies, which are extrapolated from a Gaussian smearing of 0.2 eV. Each energy had a search for lower electronic states. rev-vdW-DF2's also tested for a magnet, and the other methods have spin only where it found one. Free molecules and solids were relaxed in rev-vdW-DF2 too, in cells and meshes of their own, and each method has one cutoff for them and the slab. Atoms count as bonded within 1.22 times the sum of their covalent radii plus 0.1 Å, and hollows of different stacking aren't told apart. Wavenumbers are with the slab held still, so by the reduced mass the stretch of a bond to one of its atoms is too low, by up to about half where that atom is much the lighter.", "search": "The learned potential PET-MAD relaxed 112 starts, which were made by docking it at random sites. It then tried 64 changes to the lowest. Another learned potential relaxed 144 more starts. DFT relaxed 5 of the proposed structures.", "known_errors": ["Against 9 binding energies of H, O and small molecules on Ru, Rh and Ir, derived from measurements, the mean absolute error was 0.33 eV (29% of the mean size) in rev-vdW-DF2, 0.49 (43%) in r²SCAN+rVV10, 0.33 (29%) in optB88-vdW and 0.29 (25%) in RPBE. In rev-vdW-DF2, all of them were too strong. RPBE's error is mostly that of NH₃ and two alkanes, which it binds too weakly or not at all. In rev-vdW-DF2, 7 differences between them of over 0.2 eV (0.61 on average) were 25% off, and 100% had the right sign. So rev-vdW-DF2 missed our pass mark (0.2 eV and 25%, with differences under 50% off and 85% right in sign). Trends between faces are barely tested. No measured case had a halogen, a precursor or a large ligand, or was on Mo or a compound.", "A random 75 early fragments were searched again, about three times as hard and from another seed. In rev-vdW-DF2 that found a state over 0.1 eV lower (3% of a mean formation energy) in 6 of them, by at most 0.8 eV. The larger ones among them had had about 50 to 65 starts on PET-MAD, where later ones have 112."], "formation_energy_eV": {"reaction": "2 CH4(g) + NH3(g) → CH3NC* + 4 H2(g)", "rev-vdW-DF2": 2.79, "r²SCAN+rVV10": 3.24, "optB88-vdW": 2.72, "RPBE": 3.72, "range": "1.00 eV, 32% of their mean size (0.52 eV without RPBE)", "signs": "agree"}, "in_rev-vdW-DF2": {"bonded": "C to 2 Rh and 1 Si; N to 1 Si", "bonds_to_the_slab_Å": {"C1–Rh(s)": [2.02, 2.02], "C1–Si(s)": [2.38], "N2–Si(s)": [1.9]}, "own_bonds_Å": {"C1–N2": 1.3, "N2–C3": 1.46, "C3–H4": 1.1, "C3–H5": 1.1, "C3–H6": 1.1}, "bader_charge_e": -0.7, "bader_charges_e": {"C1": 0.31, "N2": -1.43, "C3": 0.32, "H4": 0.03, "H5": 0.04, "H6": 0.03}, "work_function_eV": {"clean": 4.84, "with_it": 4.52}, "d_band_centre_of_the_bonded_atoms_when_clean_eV": -2.06, "largest_move_of_a_slab_atom_Å": 0.34, "poses_and_their_eV_above_it_on_the_structures_mesh": [["C to 2 Rh and 1 Si; N to 1 Si", 0.0], ["C to 2 Rh", 0.17], ["C to 1 Rh and 1 Si", 0.25], ["C to 2 Rh and 2 Si; N to 1 Si", 0.34]], "structure_Å": "C1 0.00 0.00 0.82; N2 -1.01 -0.32 1.58; C3 -0.97 -1.32 2.64; H4 -1.62 -1.01 3.47; H5 0.07 -1.42 3.00; H6 -1.31 -2.29 2.24; Rh(s) -0.34 1.16 -0.80; Rh(s) 1.61 -0.68 -0.20; Si(s) -2.31 -0.02 0.23"}, "run_times": ["a search for a fragment's poses with the learned potential PET-MAD (102 atoms): 542 s on 16 vCPUs (AMD EPYC).", "relaxations with a learned potential, and not DFT (102 atoms): 27 s on one shared H100.", "rev-vdW-DF2 relaxation of a slab, 6 runs (96 to 102 atoms): 34 to 364 s each on 16 vCPUs (AMD EPYC, Intel Xeon).", "rev-vdW-DF2 single point on a slab, with a search for lower electronic states, 3 runs (96 to 102 atoms): 30 to 365 s each on 16 vCPUs (AMD EPYC, Intel Xeon).", "r²SCAN+rVV10 single point on a slab, with a search for lower electronic states, 2 runs (96 to 102 atoms): 138 to 157 s each on 16 vCPUs (AMD EPYC).", "optB88-vdW single point on a slab, with a search for lower electronic states, 2 runs (96 to 102 atoms): 26 to 62 s each on 16 vCPUs (AMD EPYC, Intel Xeon).", "RPBE single point on a slab, with a search for lower electronic states, 2 runs (96 to 102 atoms): 19 to 69 s each on 16 vCPUs (AMD EPYC, Intel Xeon).", "rev-vdW-DF2 force constants of an adsorbate by finite differences in the DFT code (102 atoms): 2,673 s on 16 vCPUs (Intel Xeon)."]}